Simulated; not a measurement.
{"formula": "AgCoSe2", "space_group": "C2/m", "property": "band gap", "method": {"name": "HSE06, without phonons or spin–orbit coupling, but for the values that name the coupling", "program": "dft", "known_error": "In our tests on eight compounds of Cr, Fe, Co or Ni without moments, HSE06's gap was always wider than the measured one, by 0.5 to 2.3 eV, about as much as it lay above plain r²SCAN's."}, "notes": ["If this gap lies between the filled and the empty d levels of Co, HSE06 may overstate it, since in pyrite it sets such levels over 1 eV farther apart than GW does (Zhang and Jiang, 2021, Front. Chem. 9, 747972).", "HSE06's band edges were sought on its k-mesh, at points where the ground state's bands lie at or near their edges, and where its own levels pointed to a narrower gap. So a place that symmetry doesn't fix is usually taken from those bands, and is only rough.", "The change that spin–orbit coupling makes to the gap is from HSE06 made self-consistent with it.", "Coordinates of k are in the reciprocal axes of the conventional cell.", "The remaining notes are on the crystal's structure and ground state.", "r²SCAN puts Cu's and Ag's filled d levels too high, so such a compound's gap is typically 0.6 to 1.1 eV too narrow, and can close."], "structure": {"cell": {"a": 15.009, "b": 3.53, "c": 6.12, "beta": 97.88}, "sites": [["Ag", "4i", 0.2502, 0, 0.7195], ["Co", "2a", 0, 0, 0], ["Co", "2d", 0, 0.5, 0.5], ["Se", "4i", 0.0821, 0, 0.6927], ["Se", "4i", 0.4184, 0, 0.8044]], "relaxed_in": "r²SCAN", "starting_structure": "a calculated one from the Alexandria database"}, "values": {"band_gap_eV": 0.49, "gap_type": "indirect", "valence_top_at": "zone-boundary point k = (1, 0, 0)", "conduction_bottom_at": "near k = (0.48, 0.31, 0.31)", "least_direct_gap_eV": 1.09, "least_direct_gap_at": "near k = (0.75, 0, 0.33)", "band_gap_with_spin_orbit_eV": 0.32, "least_direct_gap_with_spin_orbit_eV": 1.09}, "ground_state": {"method": "r²SCAN", "program": "dft", "energy_above_hull_meV_per_atom": 15, "band_gap_eV": 0.0, "magnetic_order": "none"}, "run_times": {"this_property": ["HSE06 single point with band energies, 2 runs (8 atoms): 24 s (80 k-points, bands at 5 k-points) and 38 s (135 k-points, bands at 7 k-points) on 16 vCPUs (Intel Xeon).", "HSE06 single point, 2 runs (8 atoms): 24 s (135 k-points) and 41 s (80 k-points) on 16 vCPUs (Intel Xeon).", "r²SCAN+SOC single point with band energies (8 atoms, 200 k-points, with a search for the band edges over many further k-points): 32 s on 16 vCPUs (Intel Xeon).", "HSE06+SOC single point with band energies (8 atoms, 80 k-points, bands at 2 k-points): 1.8 min on 32 vCPUs (Intel Xeon).", "Together these used 1.7 vCPU-hours."]}}